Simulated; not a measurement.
{"formula": "La3Pt7Au2", "space_group": "R-3m", "property": "electric field gradients and quadrupole couplings", "method": {"name": "r²SCAN", "program": "dft", "known_error": "These runs use's own PAW data, which differ from the ground state's."}, "notes": ["The gradients are for atoms at rest. Vzz is the tensor's principal value of largest size. A coupling is the size of eQVzz/h, for the isotope's tabulated quadrupole moment Q (Stone, IAEA, INDC(NDS)-0833, 2021). A site's number counts its element's sites in the structure's order.", "Spin–orbit coupling is left out, which can move the gradients at and beside Pt and Au. In our tests it moved some heavy elements' by next to nothing, and Bi's in Bi₂Se₃ by over half."], "structure": {"cell": {"a": 5.522, "c": 26.955}, "sites": [["La", "3a", 0, 0, 0], ["La", "6c", 0, 0, 0.1395], ["Pt", "3b", 0, 0, 0.5], ["Pt", "18h", 0.1651, 0.8349, 0.248], ["Au", "6c", 0, 0, 0.3333]], "relaxed_in": "r²SCAN", "starting_structure": "a calculated one from the Alexandria database"}, "values": {"sites": {"La1": {"Vzz_1e21_V_per_m2": 15.0, "asymmetry": 0.0, "isotope": "139La", "quadrupole_coupling_size_MHz": 74.7, "highest_NQR_line_MHz": 16.0}, "La2": {"Vzz_1e21_V_per_m2": 0.88, "asymmetry": 0.0, "isotope": "139La", "quadrupole_coupling_size_MHz": 4.37, "highest_NQR_line_MHz": 0.937}, "Pt1": {"Vzz_1e21_V_per_m2": -20.9, "asymmetry": 0.0}, "Pt2": {"Vzz_1e21_V_per_m2": -23.3, "asymmetry": 0.55}, "Au": {"Vzz_1e21_V_per_m2": -26.8, "asymmetry": 0.0, "Vzz_axis": "along c", "isotope": "197Au", "quadrupole_coupling_size_MHz": 354, "highest_NQR_line_MHz": 177}}}, "ground_state": {"method": "r²SCAN", "program": "dft", "energy_above_hull_meV_per_atom": 31, "magnetic_order": "none"}, "notes_on_the_results": {"notes": ["By Löwdin's projections in the DFT code, Au's d orbitals hold 9.62 electrons, and dxy + dx²−y² − (dxz + dyz)/2 − dz² is +0.03, with z along the axis of Vzz. These counts move charge from anions to cations, so they compare only between sites with like neighbours, and to about 0.03 electron. A positive imbalance makes Vzz more positive, but uneven p orbitals, which aren't counted, often outweigh it.", "The gradient at Pt1 and Pt2 is what is left of large parts that cancel.", "The gradient at Au is less sure than the known error says. Those of linear gold(I) were 11 to 38% too small, and those of square-planar gold(III) up to 1.9 mm/s off, most of all where the measured one is near zero.", "At La1, La2, Pt1 and Pt2, a coarser mesh of k-points may change the gradient by up to a quarter, or by 0.04 × 10²¹ V/m² where it is small.", "We haven't compared a gradient at Pt1 and Pt2 with measurement, so the known error doesn't cover it."]}, "run_times": {"this_property": ["r²SCAN single point with electric field gradients (12 atoms, 864 k-points): 60 s on 4 vCPUs (Intel Xeon).", "r²SCAN single point with electric field gradients on a coarser k-mesh as a check (12 atoms, 392 k-points): 32 s on 4 vCPUs (Intel Xeon).", "r²SCAN single point (12 atoms, 392 k-points): 35 s on 4 vCPUs (AMD EPYC).", "Together these used 8.5 vCPU-minutes."]}}